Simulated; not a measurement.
{"formula": "CaVF6", "space_group": "P-1", "property": "band gap and magnetic moments under pressure", "method": {"name": "r²SCAN+U (U = 1 eV on V), from cells of slightly less and more volume with the shape and atoms relaxed, at 0 K", "program": "dft", "known_error": "In our tests of r²SCAN on nine mostly stiff crystals without moments, the gap's dE/d ln V was on average 1.0 eV from the measured one and its dE/dP 7 meV per GPa, though a soft crystal's error per GPa can be many times that, and those tests say nothing of a magnet's slopes."}, "notes": ["The remaining notes are on the crystal's structure and ground state.", "The crystal's structure is within 0.1 Å of space group R-3.", "In our tests on five chlorides and bromides, the gap in r²SCAN with a U was up to 1.5 eV too narrow. We have tested no fluoride, whose gap may be several eV too narrow.", "r²SCAN+U can choose the wrong magnetic order, or give one to a crystal that really has none.", "A U can give moments to a compound with one d electron that really has none, as it does the metal SrVO₃, and VO₂, whose ions really pair.", "With a U, an order of the d orbitals can distort a crystal far more than it really does."], "caution": "Some of these results are doubtful; see the notes after them.", "values": {"gap_slope_with_pressure_meV_per_GPa": 1.8, "gap_slope_with_log_volume_eV": -0.01, "least_direct_gap_slope_with_log_volume_eV": -0.49, "log_moment_slope_with_log_volume": -0.01, "hydrostatic_bulk_modulus_GPa": 5.0}, "structure": {"cell": {"a": 5.362, "b": 5.362, "c": 5.699, "alpha": 62.13, "beta": 62.45, "gamma": 60.53}, "sites": [["Ca", "1a", 0, 0, 0], ["V", "1h", 0.5, 0.5, 0.5], ["F", "2i", 0.1669, 0.3909, 0.7204], ["F", "2i", 0.2789, 0.8379, 0.2733], ["F", "2i", 0.3843, 0.7168, 0.7278]], "relaxed_in": "r²SCAN+U (U = 1 eV on V)", "starting_structure": "a calculated one from the Materials Project"}, "ground_state": {"method": "r²SCAN+U", "program": "dft", "energy_above_hull_meV_per_atom": 0, "band_gap_eV": 1.4, "magnetic_order": "ferromagnetic", "kind_of_order_is_decided_in_this_method": false}, "notes_on_the_results": {"notes": ["With 2% less and more volume (steps of 0.02 in ln V), and the shape and atoms relaxed, in the same magnetic order, the pressure changes by +0.11 and −0.09 GPa, which is a bulk modulus of 5.0 GPa. Each 1% of volume changes a by 0.62%, b by 0.52% and c by 0.06%, and the angles too.", "The r²SCAN+U gap changes by 0 meV when squeezed and by 0 meV when stretched, so dE/d ln V is −0.01 eV and dE/dP is 1.8 meV per GPa.", "The least direct gap changes by +10 meV when squeezed and by −10 meV when stretched, so its dE/d ln V is −0.49 eV and its dE/dP is 98.8 meV per GPa.", "The integral of the spin density's size, which is 0.14 μB per atom, changes by +0.01% when squeezed and by −0.01% when stretched, so d ln m/d ln V is −0.01. The net moment doesn't change.", "A slope of under 1 eV in the volume is within the method's error, so even its sign is unsure.", "The remaining notes are on the crystal's structure and ground state.", "The crystal's relaxation began in space group R-3 with 8 atoms in the primitive cell, and didn't keep that symmetry.", "The magnetic order is undecided, since the lowest states are too close to rank with confidence.", "The gap depends on the order: in r²SCAN+U and on the same k-points, another state, with opposed spins and no net moment, has a gap that is 0.07 eV wider."]}, "run_times": {"this_property": ["r²SCAN+U relaxation in a fixed cell, 9 runs (8 atoms, 7×7×7 k-mesh, spin-polarised): from 23 s (1 step) to 68 s (6 steps) on 16 vCPUs (AMD EPYC), summing to 6.3 min.", "r²SCAN+U single point with band energies, 3 runs (8 atoms, 7×7×7 k-mesh, spin-polarised): from 17 s (bands at 133 k-points) to 30 s (bands at 127 k-points) on 16 vCPUs (AMD EPYC), summing to 67 s.", "Together these used 2.0 vCPU-hours."]}}